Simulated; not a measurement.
{"film": "amorphous Ga–Zn oxide (Ga:Zn = 1:1)", "defect": "an added water molecule", "series": "Water molecules in amorphous Ga–Zn oxide (Ga:Zn = 1:1), from site to site", "method": "Plane-wave PAW DFT in our DFT code, at the one k-point (¼, ¼, ¼) and at the film's own fixed lattice. r²SCAN found the structures, with the middle of a smooth cutoff at 330 eV in the searches and then at 540 eV. HSE06, DD-PBE0 and HISS are single points at those structures, at 510 eV. DD-PBE0 has 1/ε∞ = 0.306 of exact exchange, by the film's calculated ε∞, and HISS is a double range-separated hybrid. An even number of electrons was relaxed without spin, and then tested for a lower magnetic state in r²SCAN, but not in the hybrids. \"HSE06, relaxed\" is no single point, but has each structure converged again in HSE06. At each charge DFT relaxed starting structures about the site. Where a first round of those gave a form of the wanted sort, with an even number of electrons, a learned potential proposed more. The lowest form of that sort was taken, which needn't be the lowest in the cell. Where hops were searched, it then settled, step by step, into any lower minimum that it reaches with its charge kept, either over less than 0.2 eV or, if that minimum is no hop away, by a way no higher than its lowest hop. The film wasn't annealed about it. Only the neutral molecule was searched, whole or split into two hydroxyls. For those, each H in turn was also tried on every O within 6 Å of the chosen one, so they needn't be neighbours. The first starts lay within about 3.5 Å of the chosen O, and were followed wherever they relaxed to. No dispersion correction was added, which would lower a molecule's energy in the film. Its turning and rattling are treated as harmonic vibrations, which is crude in a wide void. A formation energy counts from the free molecule at rest. The edges are from a 2×2×2 mesh through Γ. Electrons that spread over more than a quarter of the atoms are the band's, and give no value. Atoms' charges and spins, lengths and harmonic wavenumbers are r²SCAN's, the last with all but the defect's own atoms held. A free energy adds the ideal gases, those atoms' modes and an O₂'s spin states, less the chosen O's three modes for each O of the film that those atoms include or replace, and no other change in the film's vibrations or edges. To see whether the glass itself had relaxed, each of r²SCAN's forms was undone and relaxed, which can miss a gain. A form one hop away wasn't, and may include one. It's the end of a hop that was recorded, and others may end lower. In, Ga and Zn count as bonded to O, F or N within 2.65, 2.35 and 2.5 Å, and to Cl within 0.35 more. Two anions are bonded within 2.1 Å, or 2.3 with Cl. A metal's count of O leaves out an added O₂. Its bond to O is broken or made if it passes that length by 0.15 Å on both sides. Coordinates are in Å from the middle of the defect's anions, or from the O that has most of a lone hole, as are a form's distances to the chosen site and to other forms. The film's change leaves out any atom that is added or taken out, with its bonds.", "film's_making": "The film is modelled by 8 cubic, periodic and stoichiometric cells of 162 atoms, with no surface and no hydrogen of their own. A learned potential cooled each from a melt, at 10 K/ps from 1,900 to 700 K, at no pressure. r²SCAN relaxed the cells to zero pressure, though a cube keeps a shear stress of about 1 GPa, and aged them: it put a vacancy (neutral, and +2) or a proton at each O, or a hydride beside each metal atom, relaxed, undid that and relaxed again, and kept any form that was over 0.04 eV lower with no O–O or metal–metal bond. A wider search can still find lower ones. A sputtered or ALD film isn't made so, and its structure may differ.", "known_errors": "At 30 sites of ten such defects in three compositions, r²SCAN's search was repeated with up to twice the starts and other random shakes. Of their 55 forms, 51 kept their energy within 0.05 eV. The other four differed by 0.3 to 0.5 eV (20 to 35% of r²SCAN's mean gap), two each way, so a search can miss a lower form. In cells four times as large, relaxed again in r²SCAN at the lower cutoff and with no new search, 55 formation energies moved by 0.13 eV, and 39 levels by 0.12 (root mean squares; both about 9% of that gap). Those of charged added O, of two holes and of two trapped electrons moved by up to 0.5. At the same structures, 16 r²SCAN levels differed in VASP by 0.04 eV, and 47 formation energies by 0.08 (root mean squares; 3 and 6% of that gap).", "lab_check": "No energy or level of this defect in an amorphous film was compared with a measurement, so those and their trends with composition are unchecked. In crystals, the enthalpies of making Zn(OH)₂, GaOOH and In(OH)₃ from their metals' oxides and water vapour were compared with measured ones, at 298 K and with r²SCAN's harmonic modes. HSE06's were 20% off (0.14 eV for each H₂O; a root mean square), within our bar of 0.2 eV, DD-PBE0's 19%, HISS's 18% and r²SCAN's 6%. HSE06's changes between metals were off by 97% of the measured changes (0.2 eV), which misses our bar of 50%, mostly as it binds GaOOH's water too weakly. The other hybrids' were about as far off, and r²SCAN's by 25%.", "cell": {"atoms": "Ga36 Zn36 O90", "side_Å": 12.61, "film's_density_g/cm³": 5.17}, "site": "cell 1, site 121, an O that was chosen beside its cell's widest void", "cell's_gap_eV": {"r²SCAN": 1.7, "HSE06": 2.92, "DD-PBE0": 4.19, "HISS": 3.87, "HSE06, relaxed": 2.95}, "charges": [{"charge": "0", "starting_structures": "173", "it_is": "two hydroxyls", "its_anions": [{"atom": "O", "its_metals_(and_how_many_O_each_has)": "Zn at 1.96 Å (4 O), Zn at 2.02 Å (4 O), Zn at 2.14 Å (4 O)", "Bader_charge_e": -1.24}, {"atom": "O", "its_metals_(and_how_many_O_each_has)": "Zn at 1.95 Å (4 O), Zn at 1.99 Å (5 O), Zn at 2.35 Å (5 O)", "Bader_charge_e": -1.26}], "hydrogen": [{"nearest_O_Å": 0.974, "next_O_Å": 2.01, "between_those_O_Å": 2.88, "nearest_O's_metals": "Zn at 1.95 Å (4 O), Zn at 1.99 Å (5 O), Zn at 2.35 Å (5 O)", "other_H_Å": 3.792, "Bader_charge_e": 0.6}, {"nearest_O_Å": 0.971, "next_O_Å": 2.23, "between_those_O_Å": 3.2, "nearest_O's_metals": "Zn at 1.96 Å (4 O), Zn at 2.02 Å (4 O), Zn at 2.14 Å (4 O)", "other_H_Å": 3.792, "Bader_charge_e": 0.56}], "from_the_chosen_site_Å": 3.79, "film's_change": {"furthest_move": "O by 0.77 Å", "move_over_0.5_Å": "1 O", "bonds_broken": "1 Zn–O", "bonds_made": "1 Zn–O"}, "atoms_within_3.5_Å_xyz": "Zn -0.76 -1.11 -0.18; O 0.41 -0.43 1.33; O -0.41 0.43 -1.33; H 0.56 0.48 -1.44; H 0.53 -1.12 1.99; O 2.39 -0.13 -0.87; Zn 2.37 0.37 0.99; Zn -1.53 2.03 -0.96; O 0.11 -2.46 -1.18; Zn -0.37 0.88 2.57; Zn 1.91 -1.96 -0.76; O -2.44 -1.69 0.61; O -2.91 0.60 -1.14; O 2.27 2.28 0.97; Zn -2.14 -0.41 -2.68", "its_own_atoms'_wavenumbers_cm⁻¹": [3621, 3565, 955, 899, 841, 771, 481, 441, 406, 376, 289, 181], "formation_energy_eV": {"r²SCAN": -0.6, "HSE06": -0.29, "DD-PBE0": -0.36, "HISS": -0.47, "HSE06, relaxed": -0.29}, "to_add_for_a_free_energy_eV": {"against": "0.01 bar of H₂O", "100 °C": 0.84}, "lowest_form_of_the_other_sort": {"it_is": "a whole molecule", "its_anions": [{"atom": "O", "its_metals_(and_how_many_O_each_has)": "Zn at 2.29 Å (5 O), Zn at 2.35 Å (5 O)", "Bader_charge_e": -1.29}], "hydrogen": [{"nearest_O_Å": 1.01, "next_O_Å": 1.55, "between_those_O_Å": 2.52, "nearest_O's_metals": "Zn at 2.29 Å (5 O), Zn at 2.35 Å (5 O)", "other_H_Å": 1.552, "Bader_charge_e": 0.63}, {"nearest_O_Å": 0.985, "next_O_Å": 1.86, "between_those_O_Å": 2.74, "nearest_O's_metals": "Zn at 2.29 Å (5 O), Zn at 2.35 Å (5 O)", "other_H_Å": 1.552, "Bader_charge_e": 0.63}], "from_the_chosen_site_Å": 2.83, "film's_change": {"furthest_move": "O by 0.25 Å"}, "atoms_within_3.5_Å_xyz": "O 0.00 0.00 0.00; H 0.71 0.40 0.55; H -0.02 -0.95 0.34; Zn -0.03 0.21 -2.28; Zn -2.33 -0.19 -0.25; O -0.17 -2.12 1.35; O -1.76 1.01 -1.70; O 2.21 0.10 1.61; O 0.54 -1.63 -2.21; O 0.12 2.88 -0.27; Zn -1.09 -0.89 2.55; O 2.52 1.06 -1.01; O -2.50 0.51 1.60; Zn 1.70 -1.72 1.88; Zn 2.24 -1.70 -1.38; O -2.21 -1.98 -1.06; Ga 1.59 2.61 -1.36; Ga -1.40 2.74 -1.38; O 0.57 2.02 -2.77", "its_own_atoms'_wavenumbers_cm⁻¹": [3377, 2840, 1686, 996, 789, 661, 355, 230, 210], "formation_energy_eV": {"r²SCAN": -0.49, "HSE06": -0.15, "DD-PBE0": -0.2, "HISS": -0.24, "HSE06, relaxed": -0.16}, "to_add_for_a_free_energy_eV": {"against": "0.01 bar of H₂O", "100 °C": 0.84}}}], "two_hydroxyls_over_the_whole_molecule_eV": {"r²SCAN": -0.12, "HSE06": -0.13, "DD-PBE0": -0.17, "HISS": -0.23, "HSE06, relaxed": -0.13}, "note_on_the_runs": "A run of rough relaxations has up to four, with the time of all and the steps of the longest.", "run_times": ["rough r²SCAN relaxations of a search, in our DFT code, 47 runs (162 to 165 atoms): 52 to 1,403 s each on 4 vCPUs (AMD EPYC, Intel Xeon).", "relaxations with a learned potential, and not DFT (165 atoms): 10 s on one shared H100.", "r²SCAN relaxation and single point, in our DFT code, 3 runs (162 to 165 atoms): 147 to 249 s each on 8 vCPUs (AMD EPYC, Intel Xeon).", "single points in HSE06, DD-PBE0, HISS, with the search for lower states, in our DFT code, 3 runs (162 to 165 atoms): 38 to 46 s each on one H100.", "HSE06 relaxation and single point, in our DFT code, 3 runs (162 to 165 atoms): 20 to 27 s each on one H100.", "r²SCAN force constants by finite differences, in our DFT code, 3 runs (162 to 165 atoms): 178 to 744 s each on 8 vCPUs (AMD EPYC, Intel Xeon).", "the molecule H₂O in each method, with its modes, in our DFT code (3 atoms): 168 s on 8 vCPUs (AMD EPYC).", "single points in r²SCAN, HSE06, DD-PBE0, HISS, with the search for lower states, in our DFT code (162 atoms): 133 s on one H100.", "single points in HSE06, with the search for lower states, in our DFT code (162 atoms): 36 s on one H100."]}